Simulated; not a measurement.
{"formula": "BaSrPdCu", "space_group": "R3m", "property": "optical response and colour of a metal", "method": {"name": "r²SCAN+rVV10", "program": "dft", "known_error": "In our tests on 21 metals, its reflectance near 633 nm missed the measured one by 4 percentage points in the median, but by 19 to 28 in copper, TiN and AuAl₂, and in an earlier test by 38 in VN."}, "notes": ["The spectrum is that of independent particles, without local fields or spin–orbit coupling. The free electrons' damping isn't calculated, but taken as 0.1 eV. The transitions between bands are smeared by 0.1 eV, and their lifetimes, which would smooth peaks and dips, are left out.", "A reflectance is a flat surface's at normal incidence, and the colour is that of its mirror reflection in daylight. They and ε are means over polarisations. The film is free-standing and has that mean ε, and the sunlight is AM1.5G. The sphere is far smaller than the wavelength, and a value for a range is a mean over photon energy. The dip is the lowest clear local minimum from 390 to 750 nm, and its place is only rough.", "r²SCAN+rVV10 puts the filled d bands of Cu too high, so any transitions from them begin too low, in a true metal by some tenths of an eV. Local fields would change ε most for light polarised perpendicular to its layers.", "The lowest plasmon is taken as the first energy at which ε₁ rises through zero with an ε₂ under 2, or under 5 if that zero is sharp. The strongest peak of energy loss can lie far higher."], "structure": {"cell": {"a": 4.414, "c": 24.014}, "sites": [["Ba", "3a", 0, 0, 0], ["Sr", "3a", 0, 0, 0.1662], ["Pd", "3a", 0, 0, 0.7529], ["Cu", "3a", 0, 0, 0.4204]], "relaxed_in": "r²SCAN+rVV10", "starting_structure": "a calculated one from the Alexandria database"}, "values": {"unscreened_plasma_energy_of_free_electrons_eV": 3.58, "least_unscreened_plasma_energy_over_polarisations_eV": 3.23, "polarisation_of_plasmon_and_onset": "across c", "lowest_plasmon_eV": 6.35, "interband_onset_eV": null, "reflectance_percent": {"450 nm": 39, "550 nm": 43, "633 nm": 43, "650 nm": 45}, "permittivity_at_633_nm": {"ε1": -1.6, "ε2": 7.7}, "dip_in_reflectance": {"wavelength_nm": 480, "reflectance_percent": 36}, "interband_ε2": {"0.5 eV": 22, "0.75 eV": 31, "1 eV": 19, "1.25 eV": 15, "1.5 eV": 14, "2 eV": 7.9, "3 eV": 6.3, "5 eV": 2.7}, "plasmonic_quality_−ε1/ε2_at_633_nm": 0.2, "colour_CIELAB": {"L*": 71, "a*": 2, "b*": 4, "C*": 5}, "sunlight_absorbed_by_an_opaque_piece_percent": 48, "daylight_through_a_10_nm_film_percent": 47, "width_of_hyperbolic_range_eV": 0.0, "absorption_of_a_small_sphere_in_water_um2_per_um3": {"400 to 700 nm": 30, "700 to 1350 nm": 10}, "mean_interband_ε2_from_800_to_2500_nm": 21}, "ground_state": {"method": "r²SCAN+rVV10", "program": "dft", "energy_above_hull_meV_per_atom": 25, "magnetic_order": "none"}, "notes_on_the_results": {"notes": ["The free electrons' plasma energy is 3.58 eV (3.7 across c and 3.2 along c). The plasmon is given for light polarised across c, where the crystal conducts best. With the transitions between bands, the lowest plasmon lies at 6.35 eV, where that polarisation's ε₁ rises through zero and ε₂, with the free electrons' part, is 1.4. By axis, the lowest plasmons are: 6.35 eV across c and 7.86 eV (a zero at 0.62 eV is too damped) along c.", "Up to 8 eV, the mean ε₂ of the transitions between bands has a local peak of 32 at 0.7 eV. For light polarised across c, the ε₂ of the transitions between bands is already over 1 at 0.3 eV, the lowest energy that is looked at, so no onset is given. A clear window, in which it stays under 1 just above the plasmon, is looked for only where the plasmon lies under 5 eV.", "At 633 nm, depending on the polarisation, it reflects 45% across c and 39% along c, a contrast of 6 points.", "Between 0.5 and 5 eV, a small sphere of it in water absorbs with its most prominent peak at 4.59 eV, where its cross-section for each volume is 118 μm² per μm³ and ε is −2.1 + 2.4i for the polarisation that absorbs most. The sphere's plasmon needs ε₁ near −3.5 and a small ε₂.", "From 2.37 eV to 4.81 eV, ε₁ is negative for one polarisation and positive for another, and that is the widest of several such stretches. But to count as hyperbolic it has to be larger in size than ε₂ in both, and no such range is 0.05 eV wide. Within that stretch it comes nearest at 3.04 eV, where ε is −3.4 + 6.7i across c and 2.9 + 5.1i along c."]}, "run_times": {"this_property": ["r²SCAN+rVV10 single point with independent-particle optics (4 atoms, 500 k-points, 81 bands, k·p interpolation between the k-points): 56 s on 4 vCPUs (AMD EPYC)."]}}